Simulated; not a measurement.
{"formula": "InAlP2", "space_group": "I-42d", "property": "point defect", "of": {"defect": "Si on Al's site"}, "method": {"name": "HSE06 supercell at one k-point, with the atoms held where r²SCAN left them after a search in PBEsol, and corrected for its size", "program": "VASP 6.6.1, with our DFT code for the band gap and the permittivities, and pydefect 0.10.1 for the correction", "known_error": "Twenty donors' levels were 0.13 eV from measured ones on average, but the eight deeper than 0.1 eV were 0.3 off and the worst 1.2."}, "notes": ["Charges from +1 to −1 were calculated, in a supercell of 48 atoms whose images lie 10.6 Å apart. There, at one mean-value k-point, away from Γ, VASP relaxed eight defect structures with PBEsol, and then, with r²SCAN, the best at each charge that the defect held. A relaxation stops, often at its first step in the second functional, once it is predicted to gain under 4 meV more in the first or 8 meV in the second, and that gain is counted. One that runs out of steps may have up to 50 meV left. The size correction (after Kumagai and Oba) uses a static permittivity of 10.9 to 11.1 by axis.", "Only the nearest neighbours are listed, so longer bonds may be left out.", "The remaining notes are on the crystal's structure and ground state.", "The gap in r²SCAN is typically 20 to 30% too narrow, by our tests."], "caution": "Some of these results are doubtful; see the notes after them.", "values": {"host_band_gap_eV": 2.36, "stable_charges": [1, 0], "further_charges_may_be_stable": true, "transition_levels": [{"charges": "+1/0", "above_valence_band_eV": null, "below_conduction_band_eV": null}]}, "structure": {"cell": {"a": 5.691, "c": 11.327}, "sites": [["In", "4a", 0, 0, 0], ["Al", "4b", 0, 0, 0.5], ["P", "8d", 0.2773, 0.25, 0.125]], "relaxed_in": "r²SCAN", "starting_structure": "a calculated one from the Alexandria database"}, "ground_state": {"method": "r²SCAN", "program": "our DFT code", "energy_above_hull_meV_per_atom": 0, "magnetic_order": "none"}, "notes_on_the_results": {"notes": ["VASP then ran HSE06 on three of the defect's structures and on the perfect cell, with the atoms held. Those are the states that were stable in r²SCAN or might become so, and the hybrid hasn't tested any other charge. The valence-band top is the perfect cell's highest level, moved by r²SCAN's step from its k-point to the true top, and the gap of 2.4 eV is HSE06's by our DFT code.", "As the Fermi level rises through the gap, the defect's charge goes from +1 to 0. (+1/0) isn't settled: at a charge of 0, the search for a trapped electron found only one that has at most a quarter of its orbital on any one atom, and whose depth this method can't give. It isn't known whether the defect can turn negative.", "Counting from the valence-band top, the study from r²SCAN's energies, in the same gap, has (+1/0) not settled.", "At a charge of +1, it has 4 P at 2.29 Å, where Al had 4 P at 2.37 Å.", "These further numbers aren't settled. By HSE06's own states, at +1, 0 and −1, (+1/0) lies 0.03 eV inside the conduction band. The energy of an electron in a wide orbital depends on the cell. At its one k-point, the perfect crystal's lowest empty level lies 0.48 eV above the conduction-band bottom, and the electron gains up to 0.12 eV by exchange with itself."]}, "run_times": {"this_property": ["Our DFT code, r²SCAN single point (8 atoms, 75 k-points): 5 s on 4 vCPUs (AMD EPYC).", "Our DFT code, HSE06 single point with band energies (8 atoms, 75 k-points, bands at 3 k-points): 38 s on 16 vCPUs (AMD EPYC).", "Our DFT code, r²SCAN single point with band energies (8 atoms, 5×5×5 k-mesh, bands at 4 k-points): 6 s on 4 vCPUs (AMD EPYC).", "Our DFT code, r²SCAN DFPT Γ-point phonons, permittivity and Born charges with their ground state (8 atoms, 75 k-points, 7×7×7 k-mesh for the density and further k-points of its own for the field's response): 26 s on 16 vCPUs (AMD EPYC).", "pydefect, finite-size charge corrections, 16 runs: 2 to 3 s each on 4 vCPUs, summing to 35 s.", "Its runs, timed or not, include those on the perfect crystal, and the semilocal search for the defect's structures."]}}